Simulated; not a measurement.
{"formula": "ScWMn4", "space_group": "F-43m", "property": "electric field gradients and quadrupole couplings", "method": {"name": "r²SCAN", "program": "dft", "known_error": "In our tests on 74 crystals, none a known magnet or with a U, 83 quadrupole couplings lay typically 10% from the measured ones, but small ones can be far off, and in four salts with nearly degenerate d orbitals Fe's Mössbauer splittings were mostly 1.6 to 3 times too large."}, "notes": ["The gradients are for atoms at rest. Vzz is the tensor's principal value of largest size. A coupling is the size of eQVzz/h, for the isotope's tabulated quadrupole moment Q (Stone, IAEA, INDC(NDS)-0833, 2021).", "Spin–orbit coupling is left out, which can move the gradients at and beside W. In our tests it moved some heavy elements' by next to nothing, and Bi's in Bi₂Se₃ by over half.", "We haven't compared a gradient at W with measurement, so the known error doesn't cover it.", "The gradients are those of the magnetic state, whose order, uneven filling of the orbitals or slight distortion can give a site a gradient or an asymmetry that the structure's symmetry forbids. Where it makes a site's atoms differ, the largest is given. An NQR line leaves out the hyperfine field of that order, which would split it.", "The remaining notes are on the crystal's structure and ground state.", "r²SCAN can give a metal moments that are too large, or that the real one lacks, and can choose the wrong order.", "r²SCAN's large moments on Mn made several metals' volumes over 5% too large in our tests."], "caution": "Some of these results are doubtful; see the notes after them.", "values": {"sites": {"Sc": {"Vzz_1e21_V_per_m2": 0.69, "asymmetry": 0.7, "isotope": "45Sc", "quadrupole_coupling_size_MHz": 3.66, "highest_NQR_line_MHz": 0.742}, "W": {"Vzz_1e21_V_per_m2": 4.26, "asymmetry": 0.09}, "Mn": {"Vzz_1e21_V_per_m2": 1.62, "asymmetry": 0.79, "Vzz_axis": "at 62° to its shortest bond (to Mn)", "isotope": "55Mn", "quadrupole_coupling_size_MHz": 13.0, "highest_NQR_line_MHz": 3.55}}}, "structure": {"cell": {"a": 7.075}, "sites": [["Sc", "4a", 0, 0, 0], ["W", "4c", 0.25, 0.25, 0.25], ["Mn", "16e", 0.6247, 0.6247, 0.6247]], "relaxed_in": "r²SCAN", "starting_structure": "a calculated one from the Alexandria database"}, "ground_state": {"method": "r²SCAN", "program": "dft", "energy_above_hull_meV_per_atom": 162, "magnetic_order": "antiferromagnetic"}, "notes_on_the_results": {"notes": ["By Löwdin's projections, Mn's d orbitals hold 5.71 electrons, and dxy + dx²−y² − (dxz + dyz)/2 − dz² is +0.05, with z along the axis of Vzz. These counts move charge from anions to cations, so they compare only between sites with like neighbours, and to about 0.03 electron. A positive imbalance makes Vzz more positive, but uneven p orbitals, which aren't counted, often outweigh it.", "At Sc and W, a coarser mesh of k-points may change the gradient by up to a quarter, or by 0.04 × 10²¹ V/m² where it is small.", "The remaining notes are on the crystal's structure and ground state.", "In its magnetic order, a distortion strains the crystal by up to 1.6% and shifts atoms by up to 0.04 Å, which is averaged out in the structure that is given."]}, "run_times": {"this_property": ["r²SCAN single point with electric field gradients, 2 runs (12 atoms, spin-polarised): 29 s (500 k-points) and 72 s (1,134 k-points) on 16 vCPUs (AMD EPYC).", "r²SCAN single point (12 atoms, 500 k-points, spin-polarised): 37 s on 16 vCPUs (AMD EPYC).", "Together these used 37 vCPU-minutes."]}}